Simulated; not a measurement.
{"formula": "C9H11NO5S", "space_group": "P2_1", "property": "refractive index and optical absorption", "method": {"name": "r²SCAN+rVV10 by independent particles, moved to HSE06's gap, without excitons, local fields, phonons or spin–orbit coupling", "program": "dft", "known_error": "In our tests on three crystals of molecules or rare-gas atoms the refractive index was 6 to 9% too high, partly because their relaxed cells are denser than the measured ones."}, "notes": ["Local fields, which are strong in a molecule or a molecular ion, would lower the index most along its bonds, and can halve the birefringence, though they hardly changed a carbonate's.", "The onsets rest on HSE06's gap, which is too narrow in such crystals, and leave out excitons, which lower a real edge and so take back much of that error, or reverse it. In our two tests, that gap lay 0.3 and 0.4 eV above the measured edge of absorption.", "Coordinates of k are in the reciprocal axes of the conventional cell.", "The remaining notes are on the crystal's structure and ground state.", "In a crystal of molecules, the gap in r²SCAN+rVV10 was typically 35 to 45% narrower than by G₀W₀ in our tests."], "values": {"refractive_index_at_long_wavelengths": 1.68, "electronic_permittivity": 2.83, "refractive_index_at_589_nm": 1.71, "refractive_index_at_589_nm_by_polarisation": {"along b": 1.65, "nearly perpendicular to the bc plane": 1.71, "at 9° from c": 1.78}, "birefringence_at_long_wavelengths": 0.108, "birefringence_at_589_nm": 0.127, "abbe_number": 32, "onset_of_direct_absorption_at_1_per_μm_eV": 5.44, "onset_above_band_gap_eV": 0.02, "onset_of_direct_absorption_at_10_per_μm_eV": 5.47, "direct_absorption_at_589_nm_per_μm": 0, "efficiency_of_an_ideal_solar_cell_0.5_μm_thick_by_direct_absorption_percent": 0.0}, "structure": {"cell": {"a": 5.498, "b": 9.108, "c": 10.271, "beta": 99.01}, "sites": [["C", "2a", 0.0507, 0, 0.4806], ["C", "2a", 0.081, 0.0348, 0.6136], ["C", "2a", 0.0795, 0.5556, 0.817], ["C", "2a", 0.1206, 0.7209, 0.829], ["C", "2a", 0.1757, 0.0182, 0.2551], ["C", "2a", 0.2083, 0.0576, 0.3988], ["C", "2a", 0.2752, 0.126, 0.6666], ["C", "2a", 0.399, 0.1505, 0.4536], ["C", "2a", 0.435, 0.1834, 0.5874], ["H", "2a", -0.0042, 0.5472, 1.0101], ["H", "2a", 0.0431, 0.491, 0.3239], ["H", "2a", 0.0978, 0.4265, 0.5596], ["H", "2a", 0.0723, 0.384, 0.9489], ["H", "2a", 0.2028, 0.9004, 0.2429], ["H", "2a", 0.2249, 0.5058, 0.7708], ["H", "2a", 0.2876, 0.5086, 1.0024], ["H", "2a", 0.3122, 0.0752, 0.207], ["H", "2a", 0.3765, 0.8635, 0.8498], ["H", "2a", 0.4145, 0.7537, 0.37], ["H", "2a", 0.5198, 0.1975, 0.3908], ["O", "2a", 0.0433, 0.3062, 0.158], ["O", "2a", 0.0753, 0.1926, 0.8717], ["O", "2a", 0.3522, 0.7568, 0.827], ["O", "2a", 0.4251, 0.0284, 0.9034], ["O", "2a", 0.4871, 0.2885, 0.8613], ["N", "2a", 0.1088, 0.4951, 0.9532], ["S", "2a", 0.321, 0.1647, 0.8376]], "relaxed_in": "r²SCAN+rVV10", "starting_structure": "a measured one from the Crystallography Open Database"}, "ground_state": {"method": "r²SCAN+rVV10", "program": "dft", "energy_above_hull_meV_per_atom": 168, "magnetic_order": "none"}, "notes_on_the_results": {"notes": ["Every transition is moved up by 0.83 eV, which makes the least direct gap 5.44 eV, as in HSE06. That is also its band gap, to within 0.02 eV.", "The transition across r²SCAN+rVV10's least direct gap, at the zone-boundary point k = (0, 0, 0.5), is allowed: its Kane energy 2|p|²/m is 1.04 eV, as a mean over polarisations.", "The polarisations' onsets lie close together: their spread, from where one reaches 1 per μm to where all do, is 0.01 eV.", "Up to 12 eV, the mean ε₂, smoothed by 0.1 eV, has peaks of 5.4 at 5.6 eV, 4.1 at 6.2 eV and 1.1 at 7.9 eV."]}, "run_times": {"this_property": ["HSE06 single point with band energies (54 atoms, 12 k-points, bands at 9 k-points): 1.7 min on 16 vCPUs (Intel Xeon).", "r²SCAN+rVV10 single point with independent-particle optics (54 atoms, 45 k-points, 214 bands, k·p interpolation between the k-points): 55 s on 16 vCPUs (Intel Xeon).", "r²SCAN+rVV10 single point with independent-particle optics (54 atoms, 45 k-points, 1 k-point for the optics, 86 empty bands): 88 s on 16 vCPUs (Intel Xeon).", "Together these used 65 vCPU-minutes."]}}